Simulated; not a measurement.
{"what": "the W 4f and O 1s XPS lines at a defect", "defect": "W in place of Ga", "passivant": "H", "place": "2.2 Å into the amorphous InGa₃Zn₂O₈ from interface 1, amorphous InGa₃Zn₂O₈ under amorphous Al₂O₃", "stack": "amorphous Al₂O₃ on amorphous InGa₃Zn₂O₈", "model": "The clean cell has 270 atoms and is 11.0 × 11.0 Å in the plane. It repeats 14 Å of amorphous InGa₃Zn₂O₈ and 11 Å of amorphous Al₂O₃, with no vacuum. The periodic stack has 14 Å of amorphous InGa₃Zn₂O₈ and 11 Å of amorphous Al₂O₃, with two abrupt interfaces and no hydrogen. Both glasses were melted and quenched together, with walls to keep their cations from mixing, on the learned potential NEP89, and then annealed on the learned potential PET-MAD, while a restraint kept the layers from polarising along the normal. This one was chosen from 8 that r²SCAN relaxed, by their energies, gaps, built-in fields and odd coordinations. It was quenched as InGaZnO₄, and Ga then replaced half of the In, evenly in depth and on the sites with fewer neighbours. r²SCAN aged it by keeping whichever of 1022 local disturbances lowered it, and relaxed its atoms and its period at a fixed area. The glass rearranged on that replacement, with atoms moving by up to 2.2 Å, so a site may have other neighbours than in the InGaZnO₄ stack. It is one model of many possible local structures.", "method": "XPS binding energies by ΔSCF in VASP 6.6.1, with plane waves to 420 eV and PAW potentials, in the screened hybrid HSE06, the meta-GGA r²SCAN and the GGA PBEsol, each self-consistent. A binding energy is the total energy with one core electron taken from one atom, less the ground state's, with the atoms held. The valence electrons relax about the hole. The hole is spherical and has no spin, and the other core electrons are frozen, so there are no multiplets, spin–orbit splittings, satellites or widths. The structures were relaxed beforehand in our DFT code's HSE06. The runs have the one k-point (¼, ¼, ¼). The electron leaves the cell, and the hole's periodic images are removed by this study's own solution of Komsa and Pasquarello's model, with the layers' calculated optical permittivities. That leaves a lone hole at its nearest interface, with the thick layer on each side going on for ever, and with any layer of under 8.5 Å between them as it is. No layer has free carriers. The defect has the lowest form that a search found near its site, from starts that were built by rule or proposed by learned potentials. It's named as it was built, and its bonds show what it became. Only a few of the added and near atoms have a hole. Most near ones were picked for a bond to an added atom or for the largest change of their potential in our DFT code, so they aren't typical. Each charge has the spin that a search for lower electronic states found in our DFT code, and keeps it with the hole. Of the charges that stayed at the defect, those given are up to three that HSE06 has lowest as the Fermi level crosses the upper half of the gap of amorphous InGa₃Zn₂O₈, with the one at its top, and the neutral one of a bare O vacancy. None under −4 was tried, and those over +4 only for some impurities and added protons. The defect's own images are removed by that model too, with static permittivities, and its cell is lined up with the clean stack at the far atoms. The PAW files are Al_GW, Ga_d, H, In_d, O, W_sv_GW and Zn. VASP's warning from BRMIX comes once, as a charged cell's run starts from neutral atoms' densities, and is harmless there. Where mixing didn't settle, a run went on by direct minimisation, and any error from FEXCP is that first try's.", "known_errors": "Against measurements, this study's HSE06 values (r²SCAN's at metals) were off on average by 0.32 eV (28.4%) in 55 shifts of atoms at interfaces or defects (with the right sign in 50 of the 51 of 0.3 eV or more), 0.33 eV (12.1%) in 16 shifts between layers (with the right sign in 16 of the 16 of 0.3 eV or more) and 0.42 eV (42% of a typical shift of 1 eV) in 38 lines counted from another element's or from a metal's Fermi level. Our marks are 25% with nine right signs in ten for each of the first two groups, and 0.5 eV for the third. By those, the first misses. Without GeO₂'s values, whose miss led us to change Ge's PAW file, the first group was 0.29 eV (26.6%) off, and the first misses. 49 more measured values have no calculated one. A measured peak's assignment to a bonding is itself often inferred, and some were measured on another shell, as Ga's and Ge's 3d. Of the shifts in the first two groups, W's 3 were 0.08 eV (22%) off, too small; O's 12 were 0.50 eV (32.1%) off. As a test of the frozen core, HSE06's shifts between gas molecules were set against all-electron ΔSCF in PySCF: W 4f was, in one shift, 0.20 eV (5%) too large; O 1s was, on average over 15 shifts, 0.02 eV (1%) off. In r²SCAN, a cell of twice the area moved six shifts in three clean stacks by up to 0.04 eV (4% of a shift of 1 eV), and a 4 × 4 mesh of k-points by up to 0.01. A shift between two layers includes this model's interface dipole. Its error can only be judged from the band offsets, which have the functional's own error too. Over this study's defects the size checks average 0.02, 0.03 and 0.07 eV at charges 0, ±1 and ±2 (about 9, 3 and 6% of the initial-state changes), though far-reaching forms have none. At ±3 and ±4, where few have one, the correction for the defect's images averages 0.4 eV (25%). No higher charge has one, so those are the least sure. ", "notes": ["With the defect in charge +4, 42 bonds beyond the defect's own atoms have formed or broken, so the changes include a rearrangement of the stack; the far atoms' levels scatter by up to 0.21 eV about the model of its charge (21% of a shift of 1 eV), so the correction and line-up that all its values share are less sure.", "A hole and its periodic images can pull an empty level under the filled ones, and the lowest state then has electrons in that level, which sudden photoemission need not put there. Where that happened or was likely, or the run didn't settle, the value is instead that of the state which direct minimisation reaches from the ground state's orbitals, with no empty bands, of which VASP warns. That is so in r²SCAN and PBEsol for W271 in charge +4."], "conventions": "A shift is positive where the binding energy is higher, and counts from a layer's mean line in the clean stack: O 1s from that of the amorphous InGa₃Zn₂O₈ and O 1s from that of the amorphous Al₂O₃. A mean line is that of the layer's regular inner atoms, with their mean initial state and the mean screening of up to three of them. A shift's initial-state part is that of the core's Kohn–Sham level in the ground state, and its final-state part is the rest, which comes from how the hole is screened. Where both layers have an element, each atom's shift counts from the layer in which it lies. No shift between the two layers is given, since this model's interface dipole is probably far from a real stack's. Each binding energy is calculated as a difference from the same line in a gas, and put on an absolute scale by the measured W 4f₇/₂ at 37.92 eV in W(CO)₆ (as given in Chen, Lawrence Berkeley Laboratory preprint LBL-11443, 1980) and O 1s at 539.9 eV in H₂O (as given in Huang, J. Chem. Theory Comput., 20, 7990, 2024). A shift uses no measured value. The valence edge of amorphous InGa₃Zn₂O₈ is its bulk's, at the layer's middle in the clean stack, in each functional's own bands, and a crystal's includes spin–orbit coupling. Its distance from this cell's last filled level is our DFT code's, with r²SCAN's for PBEsol. A measurement from the Fermi level is higher by that level's height over the edge. An IAO charge is an atom's charge in our DFT code's intrinsic atomic orbitals, in HSE06, without the hole. Atoms keep their numbers in the clean stack. A depth counts from the plane that divides two layers, which an interface's own atoms can lie on either side of. Interface 1 is amorphous InGa₃Zn₂O₈ under amorphous Al₂O₃. Interface 2 is amorphous InGa₃Zn₂O₈ over amorphous Al₂O₃. Added atoms follow the last. A change is an atom's binding energy with the defect, less its own in the clean stack. Places in Å count from the defect's centre, with z across the layers. In the model of the images the defect is three Gaussian charges of either sign, at that centre and 4 Å above and below it, which add up to its own and are fitted to the far atoms' levels.", "mean_lines_of_the_clean_stack": [{"line": "O 1s", "layer": "amorphous InGa₃Zn₂O₈", "inner_atoms": 45, "of_which_a_hole_counts_in_the_mean": 3, "shift_eV": "the zero", "O 1s binding energy from the valence edge of amorphous InGa₃Zn₂O₈, eV": {"HSE06": 528.02, "r²SCAN": 528.86, "PBEsol": 529.22}, "standard_deviation_of_their_initial_state_shifts_in_PBEsol_eV": 0.39, "slope_of_the_layer's_initial_state_shifts_along_z_in_PBEsol_eV_per_nm": 0.11, "part of the line that is screening by the other layers, in the continuum model, eV": 0.03}, {"line": "O 1s", "layer": "amorphous Al₂O₃", "inner_atoms": 39, "of_which_a_hole_counts_in_the_mean": 3, "shift_eV": "the zero", "standard_deviation_of_their_initial_state_shifts_in_PBEsol_eV": 0.45, "slope_of_the_layer's_initial_state_shifts_along_z_in_PBEsol_eV_per_nm": -0.11, "part of the line that is screening by the other layers, in the continuum model, eV": -0.04}], "the_same_atoms_in_the_clean_stack": [{"atom": "O74", "place": "2.6 Å into the amorphous InGa₃Zn₂O₈ from interface 1", "bonds_angstrom": {"Ga12": 1.799, "Zn53": 1.904, "Zn44": 1.933}, "bond_angles_degrees": [93, 118, 124], "iao_charge": -1.07, "O 1s shift, eV": {"HSE06": -0.31, "r²SCAN": -0.28, "PBEsol": -0.22}, "parts_of_PBEsol's_shift_eV": {"initial_state": -0.32, "final_state": 0.1}}, {"atom": "O138", "place": "1.5 Å into the amorphous InGa₃Zn₂O₈ from interface 1", "bonds_angstrom": {"Ga3": 1.845, "Ga14": 1.869, "Zn59": 1.978}, "bond_angles_degrees": [96, 126, 138], "iao_charge": -0.92, "O 1s shift, eV": {"HSE06": -0.43, "r²SCAN": -0.38, "PBEsol": -0.34}, "parts_of_PBEsol's_shift_eV": {"initial_state": -0.56, "final_state": 0.22}}], "with_the_defect": [{"charge": "+4", "net_spin_moment_mu_B": 0, "Fermi levels at which our DFT code's HSE06 has it lowest of the charges that stayed at the defect, in eV over the valence edge of amorphous InGa₃Zn₂O₈ where that layer comes nearest, in a gap of 2.86 eV": [0.0, 2.86], "place": "2.5 Å into the amorphous InGa₃Zn₂O₈ from interface 1", "new_bonds_angstrom": {"Ga7–O117": 2.18, "Ga11–O264": 2.25, "Ga12–O83": 1.85, "Ga12–O259": 1.89, "Ga29–O261": 2.27, "Ga39–O72": 1.93, "In40–O112": 2.24, "Zn46–O136": 2.24, "Zn47–O75": 1.99, "Zn47–O112": 2.09, "Zn47–O266": 2.01, "Zn53–O102": 2.0, "Zn53–O117": 2.12, "Zn56–O224": 2.15, "Zn56–O241": 2.18, "O74–H272": 0.97, "O97–Al187": 1.98, "O98–Al182": 2.19, "O103–W271": 1.75, "O138–W271": 1.96, "Al147–O233": 1.79, "Al150–O236": 2.01, "Al168–O250": 1.97, "Al170–O222": 2.17, "O246–W271": 1.82, "O266–W271": 1.93, "O268–W271": 1.81}, "broken_bonds_angstrom": {"Ga12–O103": 3.69, "Ga25–O117": 3.4, "In31–O112": 3.79, "In33–O224": 3.4, "In36–O70": 3.18, "In38–O266": 3.38, "Ga39–O102": 2.77, "In40–O103": 4.74, "Zn44–O83": 3.14, "Zn46–O77": 2.5, "Zn47–O226": 5.02, "Zn47–O240": 5.76, "Zn47–O246": 3.76, "Zn53–O129": 3.09, "Zn53–O253": 3.25, "Zn56–O206": 3.3, "O106–Al179": 3.2, "Al146–O213": 2.69, "Al147–O259": 2.94, "Al165–O222": 2.53, "Al187–O249": 2.4}, "atoms_with_a_hole": [{"atom": "W271", "which": "added", "place": "2.2 Å into the amorphous InGa₃Zn₂O₈ from interface 1", "bonds_angstrom": {"O103": 1.753, "O268": 1.813, "O246": 1.82, "O266": 1.928, "O138": 1.957}, "iao_charge": 2.05, "W 4f₇/₂ binding energy from the valence edge of amorphous InGa₃Zn₂O₈, eV": {"HSE06": 34.24, "r²SCAN": 34.36, "PBEsol": 34.09}}, {"atom": "O74", "which": "bonded to the added H", "place": "2.4 Å into the amorphous InGa₃Zn₂O₈ from interface 1", "bonds_angstrom": {"H272": 0.971, "Ga12": 1.951, "Zn44": 2.016, "Zn53": 2.104}, "iao_charge": -0.89, "O 1s shift, eV": {"HSE06": 3.25, "r²SCAN": 3.21, "PBEsol": 2.99}, "parts_of_PBEsol's_shift_eV": {"initial_state": 2.36, "final_state": 0.63}, "change_eV": {"HSE06": 3.56, "r²SCAN": 3.48, "PBEsol": 3.21}, "parts_of_PBEsol's_change_eV": {"initial_state": 2.68, "final_state": 0.53}}, {"atom": "O138", "which": "bonded to the added W", "place": "1.6 Å into the amorphous InGa₃Zn₂O₈ from interface 1", "bonds_angstrom": {"Ga14": 1.946, "W271": 1.957, "Zn59": 2.0}, "bond_angles_degrees": [88, 123, 146], "iao_charge": -0.91, "O 1s shift, eV": {"HSE06": 1.02, "r²SCAN": 0.98, "PBEsol": 0.9}, "parts_of_PBEsol's_shift_eV": {"initial_state": 0.96, "final_state": -0.06}, "change_eV": {"HSE06": 1.45, "r²SCAN": 1.36, "PBEsol": 1.25}, "parts_of_PBEsol's_change_eV": {"initial_state": 1.52, "final_state": -0.27}}], "near_atoms_angstrom": {"O103": [-0.19, -0.57, -1.05], "H272": [-0.51, 1.3, -0.38], "W271": [0.51, -1.3, 0.38], "O268": [-0.3, -0.34, 1.7], "O74": [-0.9, 1.99, 0.17], "O138": [2.12, -0.35, 0.96], "Ga12": [-1.38, 1.27, 1.92], "O246": [-0.41, -2.85, 0.6], "O104": [1.56, 1.9, -1.63], "O266": [1.86, -2.29, -0.57], "Zn41": [-0.91, -0.82, -3.03], "O81": [-1.7, 1.6, -2.42], "Ga10": [0.09, 2.11, -2.82], "Zn53": [-2.71, 2.37, -0.82], "Zn44": [0.17, 3.7, 0.1], "Ga6": [1.47, -2.96, -2.3], "O226": [0.56, -2.05, 3.78], "Ga18": [-0.94, -4.32, -0.4], "O129": [-0.46, 3.89, -2.29]}, "PBEsol's initial-state changes of the near atoms' lines, with no hole, eV": {"O103 1s": 2.1, "O268 1s": 1.46, "O74 1s": 2.68, "O138 1s": 1.52, "Ga12 2p": 0.7, "O246 1s": 0.91, "O104 1s": 1.25, "O266 1s": 1.1, "Zn41 2p": 1.32, "O81 1s": 1.18, "Ga10 2p": 0.92, "Zn53 2p": 0.97, "Zn44 2p": 1.15, "Ga6 2p": 1.16, "O226 1s": -0.16, "Ga18 2p": 0.86, "O129 1s": 0.96}}], "agreement_of_the_functionals_on_the_changes": {"margin": 0.1, "all methods": {"on_each_atom's_sign": {"agree": 2, "disagree": 0}, "on_each_pair's_order": {"agree": 1, "disagree": 0}}, "r²SCAN against HSE06": {"on_each_atom's_sign": {"agree": 2, "disagree": 0}, "on_each_pair's_order": {"agree": 1, "disagree": 0}, "mean_difference": -0.085, "mean_absolute_difference_as_percent_of_the_mean_size": 3.4, "mean_absolute_difference_in_changes_between_atoms_as_percent_of_their_mean_size": 0.5}, "PBEsol against HSE06": {"on_each_atom's_sign": {"agree": 2, "disagree": 0}, "on_each_pair's_order": {"agree": 1, "disagree": 0}, "mean_difference": -0.275, "mean_absolute_difference_as_percent_of_the_mean_size": 11.0, "mean_absolute_difference_in_changes_between_atoms_as_percent_of_their_mean_size": 7.1}}, "median minutes for one hole on 32 CPUs, with each functional starting from the last one's orbitals": {"PBEsol": 8.6, "r²SCAN": 5.9, "HSE06": 64.9}, "run_times": ["single points of the ground state in VASP, in PBEsol, then r²SCAN, then HSE06, 2 runs (270 to 271 atoms): 6,343 to 6,604 s each on 32 vCPUs (AMD EPYC).", "single points with a core hole in VASP, in PBEsol, then r²SCAN, then HSE06, 11 runs (270 to 271 atoms): 3,157 to 10,288 s each on 32 vCPUs (AMD EPYC, Intel Xeon).", "single points with a core hole in VASP, in PBEsol, then r²SCAN (271 atoms): 1,286 s on 32 vCPUs (AMD EPYC).", "single points with a core hole and no empty bands in VASP, from PBEsol's ground state, in PBEsol, then r²SCAN (271 atoms): 938 s on 32 vCPUs (AMD EPYC)."]}